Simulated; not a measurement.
{"formula": "Sr2BeO3", "space_group": "Cmce", "property": "spin–orbit splittings at the band edges", "method": {"name": "r²SCAN with spin–orbit coupling", "program": "dft", "known_error": "In our tests on 11 semiconductors with no atom heavier than tellurium, r²SCAN's split-off energies were typically 5% under the measured ones (in Carrier and Wei, arXiv:cond-mat/0403409), while its gaps are usually too narrow, and its spin splittings have had only one test against measurement (Sakano et al., arXiv:1205.3005)."}, "notes": ["The bands, and so the gap, were made self-consistent with spin–orbit coupling, with no atom moved.", "The crystal has an inversion, which with time reversal keeps every level twofold, so no band's spins are split.", "Coordinates of k are in the reciprocal axes of the conventional cell.", "The remaining notes are on the crystal's structure and ground state.", "The gap in r²SCAN is typically 20 to 30% too narrow, by our tests."], "structure": {"cell": {"a": 5.264, "b": 10.491, "c": 11.51}, "sites": [["Sr", "8f", 0, 0.0586, 0.1487], ["Sr", "8f", 0, 0.1463, 0.5769], ["Be", "8f", 0, 0.2446, 0.3308], ["O", "8e", 0.25, 0.2693, 0.25], ["O", "8f", 0, 0.0822, 0.3666], ["O", "8f", 0, 0.1584, 0.9479]], "relaxed_in": "r²SCAN", "starting_structure": "a calculated one from the Alexandria database"}, "values": {"r²SCAN_gap_without_the_coupling_eV": 4.5, "r²SCAN_gap_with_the_coupling_eV": 4.5, "valence_top_at": "Γ", "conduction_bottom_at": "zone-boundary point k = (0, 1, 0)", "valence_spin_splitting_meV": 0, "valence_spin_splitting_coefficient_α_eV_Å": 0, "conduction_spin_splitting_meV": 0, "conduction_spin_splitting_coefficient_α_eV_Å": 0}, "ground_state": {"method": "r²SCAN", "program": "dft", "energy_above_hull_meV_per_atom": 15, "magnetic_order": "none"}, "notes_on_the_results": {"notes": ["Without the coupling, neither edge is a threefold level that lies clear of the other bands, so no split-off energy is given."]}, "run_times": {"this_property": ["r²SCAN+SOC single point with band energies (24 atoms, 30 k-points, with a search for the band edges over many further k-points): 26 s on 16 vCPUs (Intel Xeon)."]}}